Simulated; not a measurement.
{"formula": "Mg2IrBi", "space_group": "P4/mmm", "property": "Bader charges", "method": {"name": "r²SCAN, with Bader's analysis of the density", "program": "our DFT code", "known_error": "In our tests on over 100 crystals, our DFT code's and VASP's mean charges of an element differed by 0.01 e in the median, and by about 0.3 e at most, in perchlorates, where our DFT code's match a calculation with all the electrons."}, "notes": ["A Bader charge is not an oxidation state: in a salt it's usually smaller, and in an alloy it also counts how the atoms share the space.", "Our own script averages the atoms' charges, and gives any maximum of the density on a bond between two like atoms of a non-metal or metalloid to those atoms.", "Electrons between the atoms, as in an electride, count as an atom's unless the density has a maximum there.", "The values leave out spin–orbit coupling."], "values": {"mean_charges_e": {"Mg": 1.57, "Ir": -2.44, "Bi": -0.7}, "mean_basin_volumes_Å3": {"Mg": 6.4, "Ir": 33.2, "Bi": 36.3}}, "structure": {"cell": {"a": 3.192, "c": 8.074}, "sites": [["Mg", "2g", 0, 0, 0.1801], ["Ir", "1c", 0.5, 0.5, 0], ["Bi", "1d", 0.5, 0.5, 0.5]], "relaxed_in": "r²SCAN", "starting_structure": "a calculated one from the Alexandria database"}, "ground_state": {"method": "r²SCAN", "program": "our DFT code", "energy_above_hull_meV_per_atom": 95, "magnetic_order": "none"}, "run_times": {"this_property": ["Our DFT code, r²SCAN single point with Bader charges (4 atoms, 2,560 k-points): 18 s on 4 vCPUs (AMD EPYC)."]}}